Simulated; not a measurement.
{"formula": "Po", "space_group": "Pm-3m", "property": "surface energy and work function", "of": {"face": "(2 1 0)", "termination": "half a plane of Po, with Po at 1.48 Å beneath it as cut"}, "method": {"name": "r²SCAN+rVV10 on a slab", "program": "dft", "known_error": "In our r²SCAN tests, work functions were 0.2 eV too low on average and up to 0.7 (37 faces of 16 crystals), and five elements' mean surface energies within 21% of measurement; compounds' are untested."}, "notes": ["The surface stress is rough: in our test on one face of a metal, it went from 0.8 to 1.9 N/m with the mesh and the thickness.", "The cut leaves half of one plane on each side, and a face that ends in a whole plane can have very different values.", "The cut breaks 12.2 Po–Po (3.32 Å) bonds per nm², for the two new faces together.", "The values leave out spin–orbit coupling.", "The remaining notes are on the crystal's structure and ground state.", "A real form can lie above another if it is made at high pressure or temperature. DFT can also misrank two forms, as r²SCAN puts rutile above anatase, and hcp Co above bcc."], "structure": {"cell": {"a": 3.316}, "sites": [["Po", "1a", 0, 0, 0]], "relaxed_in": "r²SCAN+rVV10", "starting_structure": "a measured one from the Crystallography Open Database", "slab": {"atoms": 20, "thickness_A": 14.8, "surface_cell": {"a": 3.32, "b": 14.83, "gamma": 90.0}}}, "values": {"surface_energy_J_per_m2": 0.41, "work_function_eV": 4.58, "tensile_surface_stress_averaged_over_directions_N_per_m": 0.6, "outer_atoms_move_out_from_slab_middle_A": {"Po": -0.21}}, "ground_state": {"method": "r²SCAN+rVV10", "program": "dft", "energy_above_hull_meV_per_atom": 24, "magnetic_order": "none"}, "notes_on_the_results": {"notes": ["The slab is bare and stoichiometric. A learned potential (PET-MAD) chose its cut and starting positions, from which r²SCAN+rVV10 relaxed it, with its middle held. A reconstruction may have been missed, and no other thickness was tried.", "Another cut of this face gives 0.39 J/m².", "The remaining notes are on the crystal's structure and ground state.", "The crystal lies 24 meV per atom above another structure of this formula, one built by analogy with a form of Te, in space group P3_221."]}, "run_times": {"this_property": ["The learned potential PET-MAD, screening and relaxations of candidate slabs, 3 runs (at most 112 atoms): from 22 s (1 face) to 56 s (7 faces) on 16 vCPUs (AMD EPYC), summing to 1.7 min.", "r²SCAN+rVV10 relaxation in a fixed cell (5 atoms, 121 k-points, cell with vacuum, 3 steps): 88 s on 4 vCPUs (Intel Xeon Platinum 8259CL).", "r²SCAN+rVV10 relaxation in a fixed cell, 4 runs (cell with vacuum): from 51 s (7 atoms, 88 k-points, 4 steps) to 8.2 min (20 atoms, 33 k-points, 5 steps) on 16 vCPUs (Intel Xeon), summing to 19 min.", "r²SCAN+rVV10 single point, 5 runs: from 7 s (5 atoms, 289 k-points, cell with vacuum) to 2.3 min (20 atoms, 68 k-points, cell with vacuum) on 16 vCPUs (Intel Xeon), summing to 5.5 min.", "r²SCAN+rVV10 single point, 5 runs: from 4 s (1 atom, 5,780 k-points) to 83 s (7 atoms, 204 k-points, cell with vacuum) on 4 vCPUs, summing to 3.2 min.", "Together these used 7.2 vCPU-hours.", "These runs were for 5 cuts of its faces together."]}}